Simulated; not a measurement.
{"formula": "Ba2Pd4Ga3Ge", "space_group": "P-4m2", "property": "optical response and colour of a metal", "method": {"name": "r²SCAN", "program": "dft", "known_error": "In our tests on 21 metals, its reflectance near 633 nm missed the measured one by 4 percentage points in the median, but by 19 to 28 in copper, TiN and AuAl₂, and in an earlier test by 38 in VN."}, "notes": ["The spectrum is that of independent particles, without local fields or spin–orbit coupling. The free electrons' damping isn't calculated, but taken as 0.1 eV. The transitions between bands are smeared by 0.1 eV, and their lifetimes, which would smooth peaks and dips, are left out.", "A reflectance is a flat surface's at normal incidence, and the colour is that of its mirror reflection in daylight. They and ε are means over polarisations. The film is free-standing and has that mean ε, and the sunlight is AM1.5G. The sphere is far smaller than the wavelength, and a value for a range is a mean over photon energy.", "The lowest plasmon is taken as the first energy at which ε₁ rises through zero with an ε₂ under 2, or under 5 if that zero is sharp. The strongest peak of energy loss can lie far higher. Over 8 eV ε₁ often grazes zero, so the plasmon can be many eV wide, and another zero could have counted. Its energy hasn't been tested against measurement."], "values": {"unscreened_plasma_energy_of_free_electrons_eV": 4.24, "least_unscreened_plasma_energy_over_polarisations_eV": 2.4, "polarisation_of_plasmon_and_onset": "across c", "lowest_plasmon_eV": 11.51, "interband_onset_eV": null, "reflectance_percent": {"450 nm": 49, "550 nm": 68, "633 nm": 68, "650 nm": 69}, "permittivity_at_633_nm": {"ε1": -11, "ε2": 13}, "interband_ε2": {"0.5 eV": 85, "0.75 eV": 50, "1 eV": 39, "1.25 eV": 31, "1.5 eV": 23, "2 eV": 12, "3 eV": 5.6, "5 eV": 6.1}, "plasmonic_quality_−ε1/ε2_at_633_nm": 0.88, "colour_CIELAB": {"L*": 85, "a*": -4, "b*": 15, "C*": 16}, "sunlight_absorbed_by_an_opaque_piece_percent": 32, "daylight_through_a_10_nm_film_percent": 39, "width_of_hyperbolic_range_eV": 0.0, "absorption_of_a_small_sphere_in_water_um2_per_um3": {"400 to 700 nm": 33, "700 to 1350 nm": 4.3}, "mean_interband_ε2_from_800_to_2500_nm": 42}, "structure": {"cell": {"a": 4.535, "c": 10.32}, "sites": [["Ba", "2g", 0, 0.5, 0.2488], ["Pd", "1a", 0, 0, 0], ["Pd", "1b", 0.5, 0.5, 0], ["Pd", "2g", 0, 0.5, 0.6229], ["Ga", "1c", 0.5, 0.5, 0.5], ["Ga", "2g", 0, 0.5, 0.8837], ["Ge", "1d", 0, 0, 0.5]], "relaxed_in": "r²SCAN", "starting_structure": "a calculated one from the Alexandria database"}, "ground_state": {"method": "r²SCAN", "program": "dft", "energy_above_hull_meV_per_atom": 62, "magnetic_order": "none"}, "notes_on_the_results": {"notes": ["The free electrons' plasma energy is 4.24 eV (4.9 across c and 2.4 along c). The plasmon is given for light polarised across c, where the crystal conducts best. That polarisation's ε₁ first rises through zero at 4.40 eV, but with an ε₂ of 4.9 that is too damped to count as a plasmon. With such a loss a zero counts only if its width is under a fifth of its energy, and this one's width is more than that energy. The lowest zero that is sharp, or has little loss, is the plasmon at 11.51 eV.", "Up to 8 eV, the mean ε₂ of the transitions between bands has a local peak of 6.1 at 5.0 eV. For light polarised across c, the ε₂ of the transitions between bands is already over 1 at 0.3 eV, the lowest energy that is looked at, so no onset is given. A clear window, in which it stays under 1 just above the plasmon, is looked for only where the plasmon lies under 5 eV.", "At 633 nm, depending on the polarisation, it reflects 67% across c and 71% along c, a contrast of 4 points.", "Between 0.5 and 5 eV, a small sphere of it in water absorbs with its most prominent peak at 2.78 eV, where its cross-section for each volume is 57 μm² per μm³ and ε is −3.9 + 4.8i for the polarisation that absorbs most. The sphere's plasmon needs ε₁ near −3.5 and a small ε₂.", "From 3.04 eV to 4.39 eV, ε₁ is negative for one polarisation and positive for another, and that is the widest of several such stretches. But to count as hyperbolic it has to be larger in size than ε₂ in both, and no such range is 0.05 eV wide. Within that stretch it comes nearest at 3.40 eV, where ε is −1.5 + 5.6i across c and 1.4 + 5.2i along c."]}, "run_times": {"this_property": ["r²SCAN single point with independent-particle optics (10 atoms, 294 k-points, 147-point k-mesh for the optics, 167 bands, k·p interpolation between the k-points): 2.2 min on 4 vCPUs (AMD EPYC)."]}}